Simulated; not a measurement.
{"formula": "C11H17N5S2", "space_group": "P-1", "property": "relaxed structure and formation energy", "method": {"name": "r²SCAN+rVV10", "program": "dft", "known_error": "On molecular and organic crystals with hydrogen in our tests, none with a Hubbard U, it put 14 formation energies 0.1 eV per atom below their measured enthalpies, and made volumes 5% too small, on average. Its competing phases and elements may have used any of our builds. Put on one zero, their energies agreed within 0.13 meV per atom in nine of ten, but about one magnetic run in fifty ended in another state."}, "notes": ["The hull is built from a list of measured and predicted phases of these elements, in the same method. Most of those were relaxed by a learned potential and then loosely by DFT, which in a few left the potential's cell as it was.", "The formation energy leaves out zero-point energy, which matters with so much hydrogen.", "The cohesive energy is relative to free atoms, and not to free molecules.", "An organic compound can lie far above the hull and still keep, since its bonds change only over high barriers.", "The groups are judged by their atoms' distances, and leave out bonds to metals.", "A label such as C1 counts that element's sites, in the structure's order.", "The formation energy is relative to graphite, H₂ molecules, N₂ molecules and orthorhombic S₈.", "Our list of phases has no other structure of this formula, so none was compared.", "In a crystal of molecules, the gap in r²SCAN+rVV10 was typically 35 to 45% narrower than by G₀W₀ in our tests."], "structure": {"cell": {"a": 7.833, "b": 8.142, "c": 11.668, "alpha": 86.84, "beta": 77.69, "gamma": 65.51}, "sites": [["C", "2i", 0.1149, 0.1334, 0.1319], ["C", "2i", 0.1225, 0.5034, 0.1888], ["C", "2i", 0.125, 0.2815, 0.0493], ["C", "2i", 0.1547, 0.6752, 0.18], ["C", "2i", 0.2172, 0.9095, 0.4066], ["C", "2i", 0.2456, 0.4611, 0.5159], ["C", "2i", 0.2551, 0.2751, 0.5288], ["C", "2i", 0.288, 0.0016, 0.588], ["C", "2i", 0.2981, 0.1595, 0.6216], ["C", "2i", 0.3644, 0.7816, 0.7307], ["C", "2i", 0.3668, 0.6082, 0.7628], ["H", "2i", 0.0298, 0.4643, 0.8031], ["H", "2i", -0.02, 0.38, 0.0458], ["H", "2i", 0.0511, 0.1875, 0.222], ["H", "2i", 0.026, 0.0743, 0.1055], ["H", "2i", 0.0691, 0.7623, 0.2576], ["H", "2i", 0.1097, 0.7484, 0.1028], ["H", "2i", 0.191, 0.8063, 0.461], ["H", "2i", 0.1209, 0.5586, 0.5755], ["H", "2i", 0.1645, 0.4293, 0.2669], ["H", "2i", 0.096, 0.985, 0.3658], ["H", "2i", 0.1984, 0.2262, 0.9604], ["H", "2i", 0.2348, 0.5033, 0.4264], ["H", "2i", 0.2569, 0.0254, 0.1302], ["H", "2i", 0.3047, 0.648, 0.174], ["H", "2i", 0.3296, 0.1878, 0.7017], ["H", "2i", 0.3464, 0.846, 0.3384], ["H", "2i", 0.3731, 0.4676, 0.535], ["N", "2i", 0.2203, 0.1963, 0.4433], ["N", "2i", 0.2239, 0.3837, 0.0836], ["N", "2i", 0.2388, 0.0333, 0.4803], ["N", "2i", 0.309, 0.8396, 0.6342], ["N", "2i", 0.3627, 0.4696, 0.7859], ["S", "2i", 0.4229, 0.8968, 0.8298], ["S", "2i", 0.4589, 0.2992, 0.0476]], "relaxed_in": "r²SCAN+rVV10", "before_relaxation": {"source": "a measured one from the Crystallography Open Database", "space_group": "P-1", "cell": {"a": 7.924, "b": 8.183, "c": 11.933, "alpha": 86.14, "beta": 78.32, "gamma": 65.96}, "sites": [["C", "2i", 0.1239, 0.1266, 0.1304], ["C", "2i", 0.1314, 0.4919, 0.1905], ["C", "2i", 0.1328, 0.277, 0.0505], ["C", "2i", 0.1553, 0.6662, 0.1825], ["C", "2i", 0.2279, 0.9036, 0.4113], ["C", "2i", 0.2444, 0.4592, 0.5164], ["C", "2i", 0.2558, 0.2724, 0.53], ["C", "2i", 0.2894, 0.0011, 0.5903], ["C", "2i", 0.2962, 0.1591, 0.6219], ["C", "2i", 0.3648, 0.7828, 0.7316], ["C", "2i", 0.368, 0.6062, 0.765], ["H", "2i", 0.0017, 0.483, 0.7968], ["H", "2i", 0.0055, 0.3585, 0.0449], ["H", "2i", 0.0567, 0.1755, 0.2052], ["H", "2i", 0.06, 0.066, 0.1013], ["H", "2i", 0.0897, 0.7348, 0.252], ["H", "2i", 0.1046, 0.7326, 0.119], ["H", "2i", 0.1309, 0.8665, 0.4496], ["H", "2i", 0.1487, 0.5344, 0.5761], ["H", "2i", 0.1804, 0.4265, 0.2558], ["H", "2i", 0.1961, 0.9605, 0.341], ["H", "2i", 0.1975, 0.2263, 0.9748], ["H", "2i", 0.2136, 0.5031, 0.4434], ["H", "2i", 0.2493, 0.0433, 0.1353], ["H", "2i", 0.2867, 0.6422, 0.1716], ["H", "2i", 0.3223, 0.1833, 0.69], ["H", "2i", 0.3454, 0.801, 0.3951], ["H", "2i", 0.3636, 0.46, 0.5211], ["N", "2i", 0.2258, 0.1942, 0.4455], ["N", "2i", 0.2286, 0.3793, 0.0865], ["N", "2i", 0.245, 0.0294, 0.4845], ["N", "2i", 0.3109, 0.8367, 0.637], ["N", "2i", 0.3631, 0.4702, 0.7874], ["S", "2i", 0.4226, 0.8972, 0.8283], ["S", "2i", 0.46, 0.2991, 0.0524]]}}, "values": {"formation_energy_eV_per_atom": -0.017, "energy_above_hull_meV_per_atom": 237, "cohesive_energy_eV_per_atom": 4.44, "band_gap_eV": 2.38, "gap_is_direct": false, "least_direct_gap_eV": 2.42, "density_g_per_cm3": 1.42, "volume_Å3_per_atom": 9.45, "magnetic_order": "none", "covalent_groups_of_non_metals_per_formula_unit": {"C11H17N5S2": 1}, "dimensions_of_bonding": 0, "is_polar": false, "nearest_neighbours_Å": {"C–H": 1.08, "C–N": 1.16, "N–N": 1.33, "N–S": 1.64, "C–S": 1.77}, "neighbours": {"C1, C4 and C6": "3 H at 1.09 Å and 1 C at 1.49 to 1.52 Å", "C2 and C3": "2 H at 1.09 to 1.10 Å (107 to 108° apart), 1 N at 1.47 Å and 1 C at 1.51 to 1.52 Å (N–C–C 112 to 114°)", "C5": "3 H at 1.09 Å and 1 N at 1.44 Å", "C7": "1 N at 1.35 Å and 2 C at 1.40 and 1.49 Å", "C8": "2 N at 1.35 and 1.37 Å and 1 C at 1.40 Å", "C9": "1 H at 1.08 Å and 2 C at 1.40 Å (C–C–C 105°)", "C10": "1 N at 1.29 Å, 1 C at 1.43 Å (N–C–C 115°) and 1 S at 1.77 Å", "C11": "1 N at 1.16 Å and 1 C at 1.43 Å (N–C–C 177°)", "H1, H2, H3, H4, H5, H6, H7, H8, H9, H10, H11, H12, H13, H14, H15, H16 and H17": "1 C at 1.08 to 1.10 Å", "N1": "1 N at 1.33 Å and 1 C at 1.35 Å (N–N–C 106°)", "N2": "2 C at 1.47 Å (116° apart) and 1 S at 1.64 Å", "N3": "1 N at 1.33 Å and 2 C at 1.37 and 1.44 Å", "N4": "2 C at 1.29 and 1.35 Å (126° apart)", "N5": "1 C at 1.16 Å", "S1": "1 C at 1.77 Å and 1 S at 2.13 Å (C–S–S 105°)", "S2": "1 N at 1.64 Å and 1 S at 2.13 Å (N–S–S 110°)"}, "lowest_mixture_of_other_formulas": [{"formula": "(NH4)2S", "space_group": "Fm-3m", "share_of_atoms": 0.629, "formation_energy_eV_per_atom": -0.377, "structure_is_from": "OQMD"}, {"formula": "C", "share_of_atoms": 0.3}, {"formula": "C3H6N6", "space_group": "P2_1/c", "share_of_atoms": 0.071, "formation_energy_eV_per_atom": -0.23}], "energy_above_that_mixture_meV_per_atom": 237}, "measured": ["Measured at 100 K: a = 7.924 Å, b = 8.183 Å, c = 11.933 Å, α = 86.14°, β = 78.32° and γ = 65.96° (Koyioni et al., The Journal of organic chemistry, 2014; COD 4029990). The relaxed volume is 4.4% smaller. In the measured cell, the relaxed fractional coordinates put every atom but H within 0.11 Å of its measured place, and every H within 0.75 Å. A measured place of H is often rough, above all where it was found with X-rays, which hardly see H and put it too near the atom that it is bonded to."], "notes_on_the_results": {"notes": ["DFT reaches this structure both by itself and after a learned potential has taken the relaxation's first steps. No distortion of lower symmetry was looked for, except any that an order of spins or orbitals brings, so the crystal may be unstable against one.", "The strongest bonds, judged by their lengths, form separate C₁₁H₁₇N₅S₂ groups, and the shortest contact between those is H–H at 2.23 Å. Between atoms other than H it is C–N at 3.27 Å.", "No moments survive from a start with parallel spins.", "The band gap is indirect, from Γ to a point near k = (0.01, 0.35, −0.3). The least direct gap lies at Γ. Here k is in the reciprocal axes of the conventional cell."]}, "run_times": {"relaxation_and_ground_state": ["The learned potential PET-MAD, first guess at the structure, which DFT may not use (70 atoms): 38 s on 4 vCPUs (Intel Xeon).", "r²SCAN+rVV10 single point, 2 runs (70 atoms, 18 k-points, spin-polarised): 18 to 22 s each on 16 vCPUs.", "r²SCAN+rVV10 relaxation, 5 runs (70 atoms): from 11 s (18 k-points, 2 steps) to 55 s (18 k-points, 15 steps) on 16 vCPUs (AMD EPYC), summing to 2.4 min.", "r²SCAN+rVV10 single point with band energies, 3 runs (70 atoms, 18 k-points): from 11 s (bands at 22 k-points) to 28 s (bands at 95 k-points) on 16 vCPUs (AMD EPYC), summing to 52 s.", "Together these used 65 vCPU-minutes."]}}